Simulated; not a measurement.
{"formula": "B8S16", "space_group": "P2_1/c", "property": "Bader charges", "method": {"name": "r²SCAN+rVV10, with Bader's analysis of the density", "program": "our DFT code", "known_error": "In our tests on over 100 crystals, our DFT code's and VASP's mean charges of an element differed by 0.01 e in the median, and by about 0.3 e at most, in perchlorates, where our DFT code's match a calculation with all the electrons."}, "notes": ["Sites are numbered by element in the order of the structure's list, and are given only where an element's atoms differ by 0.05 e or more.", "A Bader charge is not an oxidation state: in a salt it's usually smaller, and in an alloy it also counts how the atoms share the space.", "Our own script averages the atoms' charges, and gives any maximum of the density on a bond between two like atoms of a non-metal or metalloid to those atoms.", "The remaining notes are on the crystal's structure and ground state.", "A real form can lie above another if it is made at high pressure or temperature. DFT can also misrank two forms, as r²SCAN puts rutile above anatase, and hcp Co above bcc.", "In a crystal of molecules, the gap in r²SCAN+rVV10 was typically 35 to 45% narrower than by G₀W₀ in our tests."], "values": {"mean_charges_e": {"B": 1.76, "S": -0.88}, "charges_of_unlike_sites_e": {"S1": -1.2, "S2": -1.17, "S3": -1.18, "S4": -0.57, "S5": -0.57, "S6": -0.57, "S7": -1.2, "S8": -0.58}, "mean_basin_volumes_Å3": {"B": 4.4, "S": 28.8}}, "structure": {"cell": {"a": 12.084, "b": 3.987, "c": 21.712, "beta": 107.67}, "sites": [["B", "4e", 0.0876, 0.1184, 0.3644], ["B", "4e", 0.1716, 0.6436, 0.1615], ["B", "4e", 0.2779, 0.1888, 0.9636], ["B", "4e", 0.3159, 0.6227, 0.595], ["S", "4e", 0.0535, 0.5144, 0.1915], ["S", "4e", 0.1214, 0.1965, 0.9439], ["S", "4e", 0.1625, 0.6703, 0.5843], ["S", "4e", 0.2028, 0.009, 0.3318], ["S", "4e", 0.3113, 0.5652, 0.2192], ["S", "4e", 0.3461, 0.1586, 0.406], ["S", "4e", 0.3837, 0.0538, 0.0384], ["S", "4e", 0.4203, 0.7591, 0.6692]], "relaxed_in": "r²SCAN+rVV10", "starting_structure": "a measured one from the Crystallography Open Database"}, "ground_state": {"method": "r²SCAN+rVV10", "program": "our DFT code", "energy_above_hull_meV_per_atom": 12, "magnetic_order": "none"}, "notes_on_the_results": {"notes": ["The remaining notes are on the crystal's structure and ground state.", "The crystal lies 12 meV per atom above another structure of this formula, in space group P2_1/c too, whose strongest bonds, judged by their lengths, form chains."]}, "run_times": {"this_property": ["Our DFT code, r²SCAN+rVV10 single point with Bader charges (48 atoms, 36 k-points): 51 s on 16 vCPUs (Intel Xeon)."]}}